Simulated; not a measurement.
{"formula": "Tl2TcF6", "space_group": "P-3m1", "property": "band gap", "method": {"name": "HSE06, without phonons or spin–orbit coupling", "program": "dft", "known_error": "In our one test on a magnet of a 4d or 5d metal HSE06's gap was about 2 eV wider than the measured one, and in 44 magnetic insulators of 3d metals it missed by 0.7 eV on average."}, "notes": ["Whether the gap is direct is judged in the zone of the magnetic cell, which is twice as large as the crystal's primitive cell and folds its bands.", "Excitations within a partly filled d shell can absorb light far below this gap.", "Spin–orbit coupling, which is left out, may change this gap.", "The remaining notes are on the crystal's structure and ground state.", "r²SCAN can choose the wrong magnetic order, or give one to a crystal that really has none."], "structure": {"cell": {"a": 5.991, "c": 4.772}, "sites": [["Tl", "2d", "1/3", "2/3", 0.3037], ["Tc", "1a", 0, 0, 0], ["F", "6i", 0.1565, 0.8435, 0.7754]], "relaxed_in": "r²SCAN", "starting_structure": "a calculated one from the Open Quantum Materials Database"}, "values": {"band_gap_eV": 4.26, "gap_type": "indirect", "least_direct_gap_eV": 4.33, "band_gap_with_spin_orbit_eV": null}, "ground_state": {"method": "r²SCAN", "program": "dft", "energy_above_hull_meV_per_atom": 0, "band_gap_eV": 2.76, "band_gap_with_spin_orbit_eV": 2.7, "magnetic_order": "antiferromagnetic"}, "notes_on_the_results": {"notes": ["HSE06 with spin–orbit coupling isn't set up here for magnets. The change that the coupling makes in r²SCAN would leave a gap of 4.19 eV, but what it does to this partly filled shell there needn't hold in HSE06."]}, "run_times": {"this_property": ["HSE06 single point with band energies (18 atoms, 30 k-points, bands at 7 k-points, spin-polarised): 63 s on 16 vCPUs (AMD EPYC)."]}}